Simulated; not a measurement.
{"formula": "Cs3SmEr2S6", "space_group": "C2/m", "property": "relaxed structure and formation energy", "method": {"name": "r²SCAN+rVV10", "program": "our DFT code"}, "notes": ["A learned potential took the relaxation's first steps, and DFT finished it. No distortion of lower symmetry was looked for, except any that an order of spins or orbitals brings, so the crystal may be unstable against one.", "The hull is built from a list of measured and predicted phases of these elements, in the same method. Most of those were relaxed by a learned potential and then loosely by DFT, which in a few left the potential's cell as it was.", "A label such as Cs1 counts that element's sites, in the structure's order.", "The formation energy is relative to bcc Cs, rhombohedral Sm, hcp Er (taken without spin, though weak 5d moments would lower that metal by about 20 meV per atom in r²SCAN with 4f frozen) and orthorhombic S₈.", "Our list of phases has no other structure of this formula, so none was compared.", "Sm and Er are calculated as trivalent, with their 4f electrons held in the core, so those moments and levels are left out. Their PAW files are pslibrary's, regenerated with an added f projector that was set by agreement with VASP.", "Holding 4f in the core leaves false steps in formation energy from one lanthanide to the next. The energy above the hull mostly cancels these steps. A frozen 4f shell overstates the lanthanides' contraction. In our r²SCAN tests against measured cells, insulators' volumes were typically 2% too large with Pr or Nd and 1 to 2% too small with Dy to Tm, against 0.5% too large with Y, La or Lu. Sm's empty 4f level may really lie below the conduction band, and narrow the gap.", "The gap in r²SCAN+rVV10 is usually too narrow, unless a real 4f level lies inside it."], "structure": {"cell": {"a": 7.03, "b": 12.175, "c": 8.356, "beta": 106.29}, "sites": [["Cs", "2a", 0, 0, 0], ["Cs", "4g", 0, 0.3348, 0], ["Sm", "2d", 0, 0.5, 0.5], ["Er", "4h", 0, 0.1668, 0.5], ["S", "4i", 0.2197, 0, 0.6825], ["S", "8j", 0.2317, 0.3294, 0.6832]], "relaxed_in": "r²SCAN+rVV10", "before_relaxation": {"source": "a calculated one from the Alexandria database", "space_group": "C2/m", "cell": {"a": 7.126, "b": 12.342, "c": 8.411, "beta": 106.41}, "sites": [["Cs", "2a", 0, 0, 0], ["Cs", "4g", 0, 0.3344, 0], ["Sm", "2d", 0, 0.5, 0.5], ["Er", "4h", 0, 0.1667, 0.5], ["S", "4i", 0.2197, 0, 0.6813], ["S", "8j", 0.231, 0.3296, 0.6818]]}}, "values": {"formation_energy_eV_per_atom": -2.166, "energy_above_hull_meV_per_atom": 5, "band_gap_eV": 2.4, "gap_is_direct": false, "least_direct_gap_eV": 2.71, "density_g_per_cm3": 5.21, "volume_Å3_per_atom": 28.6, "magnetic_order_without_4f_moments": "none", "dimensions_of_bonding": 3, "is_polar": false, "nearest_neighbours_Å": {"Er–S": 2.74, "Sm–S": 2.81, "Cs–S": 3.42}, "neighbours": {"Cs1": "6 S (2 at 3.42 and 4 at 3.48 Å)", "Cs2": "6 S (2 at 3.43, 2 at 3.47 and 2 at 3.48 Å)", "Sm": "6 S at 2.81 Å [SmS₆ octahedron, angles 85 to 95°]", "Er": "6 S at 2.74 Å [ErS₆ octahedron, angles 84 to 94°]", "S1": "2 Er at 2.74 Å, 1 Sm at 2.81 Å and 3 Cs (1 at 3.42 and 2 at 3.47 Å)", "S2": "2 Er at 2.74 Å, 1 Sm at 2.81 Å and 3 Cs (1 at 3.43 and 2 at 3.48 Å)"}, "lowest_mixture_of_other_formulas": [{"formula": "CsErS2", "space_group": "P6_3/mmc", "share_of_atoms": 0.667, "formation_energy_eV_per_atom": -2.178, "structure_is_by_analogy": true}, {"formula": "CsSmS2", "space_group": "P6_3/mmc", "share_of_atoms": 0.333, "formation_energy_eV_per_atom": -2.157, "structure_is_by_analogy": true}], "energy_above_that_mixture_meV_per_atom": 5}, "notes_on_the_results": {"notes": ["Through its 6 S, Sm shares edges with 6 Er. Through its 6 S, Er shares edges with 3 Sm and 3 Er. That count leaves out Cs.", "No moments survive from a start with parallel spins.", "The band gap is indirect, from Γ to the zone-boundary point k = (0, 1, 0). The least direct gap lies at a point near k = (0.5, 0.34, −0.48). Here k is in the reciprocal axes of the conventional cell."], "on_the_method": {"known_error": "On compounds with a large volume per atom in our tests, it missed measured formation enthalpies by 0.06 eV per atom and volumes by 1.7% on average. Its competing phases and elements may have used any of our builds. Put on one zero, their energies agreed within 0.13 meV per atom in nine of ten, but about one magnetic run in fifty ended in another state."}}, "run_times": {"relaxation_and_ground_state": ["The learned potential PET-OMat, first guess at the structure, which DFT may not use (12 atoms): 8 s on 4 vCPUs (AMD EPYC).", "Our DFT code, r²SCAN+rVV10 single point (12 atoms, 30 k-points, spin-polarised): 27 s on 4 vCPUs (Intel Xeon).", "Our DFT code, r²SCAN+rVV10 single point (12 atoms, 108 k-points): 10 s on 16 vCPUs (Intel Xeon).", "Our DFT code, r²SCAN+rVV10 relaxation (12 atoms, 30 k-points, 5 steps): 10 s on 16 vCPUs (Intel Xeon).", "Our DFT code, r²SCAN+rVV10 single point with band energies, 3 runs (12 atoms, 30 k-points): from 9 s (bands at 36 k-points) to 13 s (bands at 77 k-points) on 16 vCPUs (Intel Xeon), summing to 32 s.", "Our DFT code, r²SCAN+rVV10 single point with band energies, 2 runs (12 atoms, 30 k-points, bands at 17 k-points): 17 to 18 s each on 4 vCPUs (Intel Xeon).", "Together these used 19 vCPU-minutes."]}}